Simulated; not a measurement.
{"formula": "W3MoTe4Se4", "space_group": "P3m1", "property": "infrared spectrum", "method": {"name": "r²SCAN+rVV10, from the harmonic vibrations at Γ and the Born charges, with the response to a field in r²SCAN", "program": "dft", "known_error": "In our tests of r²SCAN on 200 measured infrared and Raman lines of 41 crystals, half of the frequencies were within 1.6% and nine in ten within 7%, soft ones worst, but no intensity was compared with a measurement."}, "notes": ["By symmetry, the optical modes are 11A1 + 11E, seen in both Raman and infrared spectra.", "Only a few kinds of bond are examined in naming a mode's motion, so it may also stretch others.", "The lines are at their harmonic, transverse frequencies. Stability away from Γ wasn't calculated. Intensities are areas, averaged over directions and for a mole of the formula as it's written. A relative one has the largest as 100. Brackets give the direction of the field that is absorbed. Only the main shares of the kinetic energy are given.", "The values leave out spin–orbit coupling.", "The remaining notes are on the crystal's structure and ground state.", "Without spin–orbit coupling, a narrow gap in r²SCAN+rVV10 of a compound of Sb, Te, Hg or Tl can be too wide as well as too narrow.", "With spin–orbit coupling a gap in r²SCAN+rVV10 is usually too narrow, so it needn't be nearer the real one than the gap without."], "caution": "Some of these results are doubtful; see the notes after them.", "structure": {"cell": {"a": 3.412, "c": 27.417}, "sites": [["W", "1a", 0, 0, 0], ["W", "1a", 0, 0, 0.4862], ["W", "1b", "1/3", "2/3", 0.2363], ["Mo", "1b", "1/3", "2/3", 0.75], ["Te", "1a", 0, 0, 0.6828], ["Te", "1a", 0, 0, 0.8173], ["Te", "1b", "1/3", "2/3", 0.4187], ["Te", "1b", "1/3", "2/3", 0.5537], ["Se", "1a", 0, 0, 0.1769], ["Se", "1a", 0, 0, 0.2956], ["Se", "1b", "1/3", "2/3", 0.0593], ["Se", "1b", "1/3", "2/3", 0.9406]], "relaxed_in": "r²SCAN+rVV10", "starting_structure": "a calculated one from the Alexandria database"}, "values": {"infrared_active_lines": 22, "strongest_line_cm-1": 242, "its_intensity_km_per_mol": 293, "total_intensity_km_per_mol": 497, "highest_polar_longitudinal_frequency_cm-1": 298, "lines": [{"frequency_cm-1": 15, "symmetry": "E (⊥ c)", "relative_intensity": 0, "raman_active": true, "kinetic_energy": "W 48%, Te 27%, Se 24%"}, {"frequency_cm-1": 16, "symmetry": "E (⊥ c)", "relative_intensity": 0, "raman_active": true, "kinetic_energy": "Te 31%, W 31%, Se 26%"}, {"frequency_cm-1": 22, "symmetry": "E (⊥ c)", "relative_intensity": 0, "raman_active": true, "kinetic_energy": "Te 38%, W 33%, Se 20%"}, {"frequency_cm-1": 24, "symmetry": "A1 (∥ c)", "relative_intensity": 0, "raman_active": true, "kinetic_energy": "W 47%, Te 33%, Se 20%"}, {"frequency_cm-1": 26, "symmetry": "A1 (∥ c)", "relative_intensity": 0, "raman_active": true, "kinetic_energy": "Te 38%, W 26%, Se 22%"}, {"frequency_cm-1": 36, "symmetry": "A1 (∥ c)", "relative_intensity": 0, "raman_active": true, "kinetic_energy": "W 41%, Se 28%, Te 25%"}, {"frequency_cm-1": 121, "symmetry": "E (⊥ c)", "relative_intensity": 0, "raman_active": true, "kinetic_energy": "Te 100%"}, {"frequency_cm-1": 125, "symmetry": "E (⊥ c)", "relative_intensity": 0, "raman_active": true, "kinetic_energy": "Te 100%"}, {"frequency_cm-1": 169, "symmetry": "E (⊥ c)", "relative_intensity": 0, "raman_active": true, "kinetic_energy": "Se 100%", "motion": "stretches W–Se"}, {"frequency_cm-1": 170, "symmetry": "E (⊥ c)", "relative_intensity": 0, "raman_active": true, "kinetic_energy": "Se 100%", "motion": "stretches W–Se"}, {"frequency_cm-1": 177, "symmetry": "A1 (∥ c)", "relative_intensity": 0, "raman_active": true, "kinetic_energy": "Te 100%", "motion": "stretches Mo–Te"}, {"frequency_cm-1": 183, "symmetry": "A1 (∥ c)", "relative_intensity": 0, "raman_active": true, "kinetic_energy": "Te 100%"}, {"frequency_cm-1": 202, "symmetry": "E (⊥ c)", "relative_intensity": 43, "raman_active": true, "kinetic_energy": "W 58%, Te 42%"}, {"frequency_cm-1": 237, "symmetry": "E (⊥ c)", "relative_intensity": 0, "raman_active": true, "kinetic_energy": "Se 54%, W 46%", "motion": "stretches W–Se"}, {"frequency_cm-1": 237, "symmetry": "E (⊥ c)", "relative_intensity": 13, "raman_active": true, "kinetic_energy": "Se 54%, W 46%", "motion": "stretches W–Se"}, {"frequency_cm-1": 242, "symmetry": "E (⊥ c)", "relative_intensity": 100, "raman_active": true, "kinetic_energy": "Mo 73%, Te 27%", "motion": "stretches Mo–Te"}, {"frequency_cm-1": 249, "symmetry": "A1 (∥ c)", "relative_intensity": 0, "raman_active": true, "kinetic_energy": "Se 98%", "motion": "stretches W–Se"}, {"frequency_cm-1": 251, "symmetry": "A1 (∥ c)", "relative_intensity": 1, "raman_active": true, "kinetic_energy": "Se 61%, W 23%, Te 16%", "motion": "stretches W–Se"}, {"frequency_cm-1": 251, "symmetry": "A1 (∥ c)", "relative_intensity": 1, "raman_active": true, "kinetic_energy": "Se 41%, W 34%, Te 25%"}, {"frequency_cm-1": 296, "symmetry": "A1 (∥ c)", "relative_intensity": 9, "raman_active": true, "kinetic_energy": "Mo 44%, Se 21%, W 18%", "motion": "stretches Mo–Te"}, {"frequency_cm-1": 297, "symmetry": "A1 (∥ c)", "relative_intensity": 0, "raman_active": true, "kinetic_energy": "Se 33%, W 28%, Mo 28%", "motion": "stretches W–Se and Mo–Te"}, {"frequency_cm-1": 298, "symmetry": "A1 (∥ c)", "relative_intensity": 0, "raman_active": true, "kinetic_energy": "Se 54%, W 45%", "motion": "stretches W–Se"}]}, "ground_state": {"method": "r²SCAN+rVV10", "program": "dft", "energy_above_hull_meV_per_atom": 42, "magnetic_order": "none"}, "notes_on_the_results": {"notes": ["The Born charges, as means over directions and each element's atoms, are −1.30 for W, −2.46 for Mo, 1.13 for Te and 0.46 for Se. A line's dipole needn't follow from the mean Born charges, since their principal values run from −2.64 to −0.80 for W, from −3.22 to −0.94 for Mo and from 0.42 to 1.61 for Te.", "The lowest vibration at Γ, at 15 cm⁻¹, is too near zero to tell whether the crystal would distort."]}, "run_times": {"this_property": ["r²SCAN+rVV10 finite-difference Γ-point phonons with their ground state (12 atoms, 144 k-points): 2.2 min on 16 vCPUs (AMD EPYC).", "r²SCAN DFPT permittivity and Born charges with their ground state (12 atoms, 144 k-points, further k-points of its own for the field's response): 39 s on 16 vCPUs (AMD EPYC).", "Together these used 45 vCPU-minutes."]}}